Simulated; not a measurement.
{"formula": "ScAgAu2Zn2", "space_group": "P-3m1", "property": "relaxed structure and formation energy", "method": {"name": "r²SCAN", "program": "our DFT code", "known_error": "On alloys and other crystals with few anions or none in our tests, it missed measured formation enthalpies by 0.05 eV per atom and volumes by 1.5% on average. Its competing phases and elements may have used any of our builds. Put on one zero, their energies agreed within 0.13 meV per atom in nine of ten, but about one magnetic run in fifty ended in another state."}, "notes": ["A learned potential took the relaxation's first steps, and DFT finished it. No distortion of lower symmetry was looked for, except any that an order of spins or orbitals brings, so the crystal may be unstable against one.", "The values with spin–orbit coupling rest on a further run, with no atom moved. All the others leave it out. In our tests on six compounds, our DFT code and VASP differed by 0.01 eV per atom on average in the coupling's effect on the formation energy.", "The hull is built from a list of measured and predicted phases of these elements, in the same method. Most of those were relaxed by a learned potential and then loosely by DFT, which in a few left the potential's cell as it was.", "In our tests the cohesive energies of 22 transition metals missed by 0.4 eV per atom on average, and a compound carries its elements' errors in proportion.", "The states at the Fermi level are averaged over about 0.1 eV.", "The formation energy is relative to hcp Sc (ferromagnetic in r²SCAN, unlike the real metal; the moments lower that metal by about 40 meV per Sc atom), fcc Ag, fcc Au and hcp Zn.", "Our list of phases has no other structure of this formula, so none was compared."], "values": {"formation_energy_eV_per_atom": -0.442, "energy_above_hull_meV_per_atom": 21, "cohesive_energy_eV_per_atom": 3.22, "band_gap_eV": 0.0, "states_at_fermi_level_per_eV_per_atom": 0.4, "unenhanced_sommerfeld_coefficient_mJ_per_K2_per_mol_of_atoms": 0.93, "density_g_per_cm3": 10.95, "volume_Å3_per_atom": 17.12, "magnetic_order": "none", "formation_energy_with_spin_orbit_eV_per_atom": -0.457, "band_gap_with_spin_orbit_eV": 0.0, "states_at_fermi_level_with_spin_orbit_per_eV_per_atom": 0.39, "dimensions_of_bonding": 3, "is_polar": false, "nearest_neighbours_Å": {"Au–Zn": 2.59, "Ag–Zn": 2.88, "Sc–Au": 2.95}, "neighbours": {"Sc": "6 Au at 2.95 Å, 2 Ag at 2.98 Å and 6 Zn at 3.08 Å", "Ag": "6 Zn at 2.88 Å, 2 Sc at 2.98 Å and 6 Au at 3.00 Å", "Au": "5 Zn (3 at 2.59, 1 at 2.82 and 1 at 3.14 Å), 3 Sc at 2.95 Å and 3 Ag at 3.00 Å", "Zn": "5 Au (3 at 2.59, 1 at 2.82 and 1 at 3.14 Å), 3 Ag at 2.88 Å and 3 Sc at 3.08 Å"}, "shortest_distances_of_other_pairs_Å": {"Zn–Zn": 3.64, "Au–Au": 3.87}, "lowest_mixture_of_other_formulas": [{"formula": "ScAu2", "space_group": "I4/mmm", "share_of_atoms": 0.469, "formation_energy_eV_per_atom": -0.874, "structure_is_from": "the Materials Project"}, {"formula": "Ag6Zn7", "space_group": "R-3m", "share_of_atoms": 0.35, "formation_energy_eV_per_atom": -0.052, "structure_is_from": "Alexandria"}, {"formula": "Sc2AgZn16", "space_group": "R3m", "share_of_atoms": 0.098, "formation_energy_eV_per_atom": -0.206, "structure_is_from": "Alexandria"}, {"formula": "AuZn3", "space_group": "Pm-3n", "share_of_atoms": 0.083, "formation_energy_eV_per_atom": -0.18, "structure_is_from": "the Materials Project"}], "energy_above_that_mixture_meV_per_atom": 21}, "structure": {"cell": {"a": 4.459, "c": 5.965}, "sites": [["Sc", "1a", 0, 0, 0], ["Ag", "1b", 0, 0, 0.5], ["Au", "2d", "1/3", "2/3", 0.2427], ["Zn", "2d", "1/3", "2/3", 0.7156]], "relaxed_in": "r²SCAN", "before_relaxation": {"source": "a calculated one from the Alexandria database", "space_group": "P-3m1", "cell": {"a": 4.535, "c": 5.932}, "sites": [["Sc", "1a", 0, 0, 0], ["Ag", "1b", 0, 0, 0.5], ["Au", "2d", "1/3", "2/3", 0.2367], ["Zn", "2d", "1/3", "2/3", 0.718]]}}, "notes_on_the_results": {"notes": ["No lower state came from starting with parallel or opposed spins."]}, "run_times": {"relaxation_and_ground_state": ["The learned potential PET-MAD, first guess at the structure, which DFT may not use (6 atoms): 13 s on 4 vCPUs (AMD EPYC).", "Our DFT code, r²SCAN single point, 7 runs: from 6 s (6 atoms, 384 k-points, light settings) to 21 s (12 atoms, 192 k-points, spin-polarised, light settings) on 4 vCPUs (AMD EPYC), summing to 77 s.", "Our DFT code, r²SCAN single point, 2 runs (12 atoms, 192 k-points, spin-polarised, light settings): 8 to 12 s each on 16 vCPUs (AMD EPYC).", "Our DFT code, r²SCAN relaxation (6 atoms, 525 k-points, 5 steps): 15 s on 4 vCPUs (AMD EPYC).", "Our DFT code, r²SCAN relaxation (6 atoms, 972 k-points, 4 steps): 7 s on 16 vCPUs (AMD EPYC).", "Our DFT code, r²SCAN single point with band energies (6 atoms, 525 k-points, bands at 231 k-points): 13 s on 4 vCPUs (AMD EPYC).", "Our DFT code, r²SCAN single point with density of states (6 atoms, 240 k-points, 1,920-point k-mesh for the density of states): 10 s on 4 vCPUs (AMD EPYC).", "Our DFT code, r²SCAN+SOC single point with density of states (6 atoms, 240 k-points, 1,920-point k-mesh for the density of states): 19 s on 16 vCPUs (AMD EPYC).", "Together these used 21 vCPU-minutes."]}}